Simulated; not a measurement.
{"material": "amorphous SiO₂/largely crystalline HfO₂ with an oxide layer of 75% Ce and 25% Tc", "family": "dipole layers between amorphous silica and largely crystalline hafnia", "design": {"dopant": "Ce", "codopant": "Tc", "share": 25}, "added_cations_1e14_per_cm2": {"Ce": 5.44, "Tc": 1.81}, "method": "Learned potentials made this structure. NEP89 quenched the two films, and PET-MAD relaxed them, and then, with every mass set to 25 u, melted the middle of the stack at 5000 K, held it at 3200 K for 4.5 ps, cooled it to 1400 K in 9 ps and then to 100 K, and relaxed it. r²SCAN at 500 eV (PAW, Γ point, dipole correction) then relaxed it for up to 12 steps, towards 0.12 eV/Å. Atoms tagged 0 stayed where the potentials put them, and those tagged 2 moved as one body. The undoped stacks' and crystalline oxides' values were calculated beforehand in the DFT code, with the same PAW files. A threshold shift is the vacuum step of a blank, which is the same stack with a layer of HfO₂, less this stack's. In trials with Tc alone, no chain of bonds joined the silica to the hafnia in 8 of 11 cells. The shift of such a cell is that of two separate faces with the oxide between them, and not of a bonded gate stack.", "check_against_measurements": "This method missed its check: for six elements, differences between mean shifts were 0.32 V off, where 0.25 was allowed and predicting no change gives 0.44. That supports a large change's direction, and not its size. The other quantities are unchecked. No measured shift was compared for Ce. No measured shift was compared for Tc.", "limits": "There is no silicon channel, gate metal or fixed charge, and the layer was put at the interface by hand. The potentials have no explicit long-range electrostatics. PET-MAD's energies favour large dipoles more than r²SCAN's do, so it probably exaggerates differences between layers. The slab's free faces can set its gap. The melt's height is fixed by an assumed volume for each oxide, which the added thickness mostly repeats.", "note": "This is one small glass. Its step scatters from glass to glass by 0.6 to 1.2 V, depending on the layer, so only the mean of many is a prediction. A state's shares are as the DFT code divides it among the atoms, and another division would give other shares.", "zero_of_the_shifts": "The blank only adds HfO₂ to HfO₂, which should shift nothing, yet its vacuum step lies 0.26 ± 0.05 V from that of the stack with no layer, for an unknown cause. So the zero of these shifts is unsure by about that much, and those from the blank were mostly more negative than the measured ones.", "threshold_shift_of_all_cells_V": {"mean": -0.52, "standard_error": 0.061, "cells": 114, "mean_from_the_stack_with_no_layer": -0.253}, "left_out_of_the_mean_because": "the gap was under 0.2 eV", "r2SCAN": {"vacuum_step_hafnia_less_silica_eV": 0.592, "slab_gap_eV": 0.068, "highest_filled_state_shares": {"Si": 0.0, "O": 0.94, "Hf": 0.05, "Ce": 0.02, "Tc": 0.0}, "lowest_empty_state_shares": {"Si": 0.0, "O": 0.03, "Hf": 0.0, "Ce": 0.97, "Tc": 0.0}, "threshold_shift_V": -1.833, "largest_force_left_eV_per_angstrom": 0.073, "dopants": {"Ce": {"effective_coordination_number": 4.84, "oxygen_bond_angstrom": 2.203, "share_of_its_oxygens_on_Si": 0.26, "share_of_its_oxygens_on_Hf": 0.48}, "Tc": {"effective_coordination_number": 4.08, "oxygen_bond_angstrom": 1.728, "share_of_its_oxygens_on_Si": 0.0, "share_of_its_oxygens_on_Hf": 0.12}}, "Si_O_Si_bridges": 44, "oxygens_on_one_Si": 8, "O_O_bonds": 0}, "structure_from_the_learned_potentials": {"cell_angstrom": [10.5, 10.5, 30.0], "elements": "Si Si O O O O Si Si O Si Si Si O O Si O O O O O Si Si Si O Si Si O O Si Si O Si O O O O O Si Si O O O O O O O O O O O Si O Si O O O Si O O O Si O O O O O O O O Si Si O O O O O Hf Hf Hf O O O Hf O O O O O Hf O Hf O Hf O O O O Hf O O Hf O Hf Hf Hf O O Hf Hf O Hf O O O O O Hf O O O O O Hf Hf Hf O Hf O Hf O O O O O O Hf O O O O O Hf O Hf O O O O O Ce O O Tc Ce Ce O Ce O O Ce Tc O O O O O O O O O Ce", "tags": "111011101000100000101010100111110001000011100110010010100101111001100101112111111212122221212121122212221112112222121112212121122211112222221121111111111111111111111111111", "positions_angstrom": [[10.15, 0.594, 11.488], [8.086, 1.087, 9.147], [0.625, 7.174, 11.981], [2.651, 1.291, 7.188], [0.573, 1.912, 11.665], [8.194, 8.902, 12.887], [5.298, 10.431, 12.891], [8.625, 1.405, 6.079], [6.966, 6.553, 12.305], [2.862, 2.906, 7.119], [1.826, 6.92, 8.472], [10.411, 3.842, 6.029], [2.74, 5.898, 12.837], [6.499, 3.457, 7.352], [7.624, 4.631, 7.396], [4.256, 3.054, 6.197], [7.015, 5.874, 6.572], [8.949, 10.359, 5.656], [5.652, 8.793, 12.496], [7.37, 8.236, 5.53], [8.217, 10.357, 13.688], [3.783, 0.12, 7.226], [2.541, 4.269, 9.893], [3.461, 9.398, 6.195], [7.082, 8.094, 12.041], [7.291, 8.768, 8.737], [8.755, 1.414, 7.722], [8.079, 1.785, 17.487], [0.196, 3.439, 11.244], [7.732, 3.832, 10.188], [9.263, 0.632, 10.135], [3.531, 4.474, 12.858], [2.096, 7.242, 5.325], [6.136, 8.044, 7.847], [7.091, 1.838, 5.593], [2.928, 3.535, 14.06], [9.135, 4.276, 6.942], [0.604, 6.722, 5.813], [6.324, 7.329, 6.383], [3.176, 3.6, 8.577], [3.289, 4.176, 19.097], [5.932, 0.724, 19.006], [7.272, 2.361, 9.668], [7.843, 4.937, 8.96], [9.776, 2.42, 5.447], [7.136, 8.233, 10.322], [1.244, 8.105, 9.437], [1.421, 3.504, 6.612], [3.222, 7.095, 7.648], [9.16, 3.604, 10.865], [3.409, 7.758, 6.17], [8.639, 8.682, 7.778], [6.637, 5.007, 12.758], [4.869, 7.239, 5.661], [2.84, 8.566, 11.426], [10.0, 7.893, 5.548], [8.78, 8.806, 6.129], [0.49, 9.731, 11.423], [7.026, 10.352, 8.984], [6.704, 4.245, 11.322], [1.276, 8.362, 11.077], [5.08, 4.803, 13.173], [1.037, 3.688, 9.9], [5.224, 0.85, 7.001], [3.758, 9.966, 8.687], [0.552, 4.522, 12.361], [3.341, 3.954, 11.274], [0.204, 5.249, 5.192], [0.657, 6.54, 7.43], [1.119, 5.943, 12.944], [5.748, 2.313, 6.48], [6.662, 0.418, 13.668], [5.747, 3.732, 18.875], [6.162, 2.442, 21.114], [7.857, 2.447, 24.802], [10.085, 6.116, 19.138], [7.68, 6.241, 19.625], [4.756, 4.195, 20.615], [4.714, 7.712, 20.714], [4.75, 6.259, 16.022], [2.216, 5.607, 17.12], [2.607, 5.952, 24.796], [10.322, 7.542, 20.643], [10.299, 2.45, 24.745], [0.508, 1.185, 18.824], [7.859, 5.946, 24.797], [2.601, 9.451, 24.8], [10.253, 7.703, 22.789], [9.004, 7.699, 24.375], [8.854, 6.012, 21.273], [6.417, 9.447, 23.275], [0.99, 2.416, 21.135], [9.005, 0.696, 24.377], [1.01, 5.811, 21.178], [7.53, 4.194, 22.986], [8.435, 0.426, 19.786], [5.291, 8.971, 15.642], [3.751, 0.698, 24.375], [5.003, 0.697, 22.79], [7.532, 0.695, 22.989], [2.116, 2.514, 19.415], [5.004, 7.696, 22.788], [3.751, 7.7, 24.372], [3.753, 4.199, 24.377], [10.13, 0.872, 20.7], [6.078, 7.65, 19.248], [8.205, 4.282, 19.369], [1.168, 5.952, 23.269], [7.142, 9.456, 19.352], [6.155, 5.823, 21.068], [6.417, 5.946, 23.274], [7.531, 7.698, 22.987], [5.003, 4.197, 22.792], [10.254, 0.698, 22.79], [0.537, 9.54, 21.019], [10.3, 5.951, 24.742], [1.817, 5.774, 19.137], [0.168, 9.654, 17.268], [0.734, 3.982, 19.003], [2.281, 7.702, 22.981], [2.282, 0.701, 22.984], [6.12, 9.532, 21.16], [6.416, 2.444, 23.275], [7.436, 2.396, 19.477], [1.165, 9.452, 23.27], [7.304, 9.533, 17.371], [4.619, 0.685, 20.604], [10.295, 9.452, 24.745], [1.168, 2.45, 23.272], [2.606, 2.451, 24.801], [9.244, 4.67, 16.074], [7.649, 4.589, 13.901], [8.582, 8.157, 19.839], [7.552, 6.11, 17.478], [5.042, 9.447, 24.743], [9.004, 4.195, 24.373], [5.048, 2.447, 24.749], [5.05, 5.951, 24.748], [7.852, 9.447, 24.808], [2.282, 4.2, 22.986], [2.797, 7.943, 15.051], [9.907, 4.373, 20.608], [10.254, 4.196, 22.787], [9.807, 0.842, 16.826], [2.78, 10.4, 16.477], [3.62, 2.486, 20.917], [7.593, 6.893, 15.028], [2.553, 2.928, 16.966], [4.884, 2.005, 16.165], [4.417, 4.025, 17.093], [5.039, 0.388, 11.361], [2.342, 5.853, 9.596], [7.693, 5.428, 15.856], [2.794, 1.395, 15.209], [0.99, 4.355, 15.952], [9.188, 0.722, 12.767], [6.396, 0.566, 16.473], [0.453, 2.009, 15.739], [3.632, 9.361, 20.51], [1.908, 9.677, 18.485], [4.081, 7.844, 16.119], [1.469, 7.754, 19.359], [4.056, 0.238, 13.817], [3.212, 0.87, 19.042], [8.946, 2.553, 20.89], [6.383, 4.268, 16.035], [3.599, 6.11, 20.419], [0.706, 5.907, 14.49], [8.619, 0.082, 15.231], [3.631, 8.104, 17.775], [4.51, 9.097, 10.349]]}, "structure_after_r2SCAN": {"cell_angstrom": [10.5, 10.5, 30.0], "elements": "Si Si O O O O Si Si O Si Si Si O O Si O O O O O Si Si Si O Si Si O O Si Si O Si O O O O O Si Si O O O O O O O O O O O Si O Si O O O Si O O O Si O O O O O O O O Si Si O O O O O Hf Hf Hf O O O Hf O O O O O Hf O Hf O Hf O O O O Hf O O Hf O Hf Hf Hf O O Hf Hf O Hf O O O O O Hf O O O O O Hf Hf Hf O Hf O Hf O O O O O O Hf O O O O O Hf O Hf O O O O O Ce O O Tc Ce Ce O Ce O O Ce Tc O O O O O O O O O Ce", "tags": "111011101000100000101010100111110001000011100110010010100101111001100101112111111212122221212121122212221112112222121112212121122211112222221121111111111111111111111111111", "positions_angstrom": [[10.18, 0.632, 11.428], [8.075, 1.082, 9.137], [0.542, 7.235, 11.901], [2.651, 1.291, 7.188], [0.561, 1.974, 11.589], [8.161, 8.874, 12.769], [5.26, 10.454, 12.688], [8.625, 1.405, 6.079], [6.789, 6.524, 12.15], [2.862, 2.906, 7.119], [1.826, 6.92, 8.472], [10.411, 3.842, 6.029], [2.627, 5.937, 12.772], [6.499, 3.457, 7.352], [7.624, 4.631, 7.396], [4.256, 3.054, 6.197], [7.015, 5.874, 6.572], [8.949, 10.359, 5.656], [5.604, 8.795, 12.389], [7.37, 8.236, 5.53], [8.17, 10.342, 13.541], [3.783, 0.12, 7.226], [2.456, 4.256, 9.859], [3.461, 9.398, 6.195], [7.028, 8.06, 11.981], [7.291, 8.768, 8.737], [8.755, 1.414, 7.722], [7.87, 1.82, 17.145], [0.119, 3.482, 11.167], [7.658, 3.812, 10.156], [9.272, 0.633, 10.095], [3.389, 4.503, 12.813], [2.096, 7.242, 5.325], [6.136, 8.044, 7.847], [7.091, 1.838, 5.593], [2.763, 3.598, 14.014], [9.135, 4.276, 6.942], [0.604, 6.722, 5.813], [6.324, 7.329, 6.383], [3.176, 3.6, 8.577], [3.128, 4.197, 18.786], [5.778, 0.745, 18.653], [7.229, 2.34, 9.624], [7.843, 4.937, 8.96], [9.776, 2.42, 5.447], [7.146, 8.202, 10.275], [1.281, 8.14, 9.402], [1.421, 3.504, 6.612], [3.222, 7.095, 7.648], [9.06, 3.581, 10.876], [3.409, 7.758, 6.17], [8.639, 8.682, 7.778], [6.492, 4.975, 12.622], [4.869, 7.239, 5.661], [2.841, 8.524, 11.427], [10.0, 7.893, 5.548], [8.78, 8.806, 6.129], [0.58, 9.812, 11.347], [7.026, 10.352, 8.984], [6.528, 4.224, 11.18], [1.274, 8.394, 11.047], [4.948, 4.796, 13.068], [0.928, 3.731, 9.79], [5.224, 0.85, 7.001], [3.758, 9.966, 8.687], [0.482, 4.592, 12.239], [3.191, 3.92, 11.256], [0.204, 5.249, 5.192], [0.657, 6.54, 7.43], [1.005, 6.001, 12.888], [5.748, 2.313, 6.48], [6.654, 0.469, 13.36], [5.577, 3.771, 18.525], [5.982, 2.444, 20.744], [7.678, 2.45, 24.439], [9.99, 6.135, 18.759], [7.484, 6.237, 19.31], [4.583, 4.199, 20.289], [4.538, 7.732, 20.367], [4.494, 6.295, 15.57], [2.114, 5.581, 16.822], [2.428, 5.954, 24.433], [10.156, 7.552, 20.282], [10.119, 2.452, 24.382], [0.353, 1.192, 18.467], [7.68, 5.948, 24.434], [2.421, 9.453, 24.436], [10.073, 7.705, 22.425], [8.824, 7.701, 24.012], [8.714, 6.006, 20.899], [6.237, 9.449, 22.912], [0.799, 2.441, 20.757], [8.825, 0.698, 24.014], [0.846, 5.788, 20.818], [7.35, 4.196, 22.622], [8.321, 0.414, 19.335], [5.152, 8.967, 15.235], [3.571, 0.7, 24.012], [4.823, 0.699, 22.427], [7.353, 0.697, 22.626], [1.97, 2.52, 19.053], [4.824, 7.698, 22.425], [3.571, 7.702, 24.009], [3.574, 4.201, 24.014], [9.963, 0.878, 20.346], [5.899, 7.651, 18.91], [8.055, 4.3, 19.001], [0.988, 5.954, 22.906], [6.979, 9.448, 19.013], [5.986, 5.816, 20.725], [6.238, 5.948, 22.911], [7.352, 7.701, 22.624], [4.823, 4.2, 22.429], [10.075, 0.7, 22.426], [0.361, 9.547, 20.638], [10.12, 5.953, 24.379], [1.672, 5.797, 18.838], [0.088, 9.643, 16.913], [0.572, 3.986, 18.588], [2.101, 7.705, 22.618], [2.103, 0.704, 22.62], [5.946, 9.548, 20.793], [6.237, 2.446, 22.912], [7.27, 2.42, 19.118], [0.985, 9.454, 22.907], [7.03, 9.503, 17.034], [4.461, 0.707, 20.26], [10.116, 9.454, 24.381], [0.988, 2.453, 22.909], [2.426, 2.453, 24.438], [9.055, 4.585, 15.887], [7.562, 4.525, 13.684], [8.413, 8.142, 19.476], [7.395, 6.189, 17.183], [4.862, 9.449, 24.379], [8.825, 4.198, 24.009], [4.868, 2.449, 24.386], [4.87, 5.953, 24.385], [7.673, 9.45, 24.444], [2.102, 4.203, 22.622], [2.568, 8.054, 14.7], [9.75, 4.36, 20.241], [10.074, 4.199, 22.424], [9.656, 0.836, 16.643], [2.852, 10.349, 16.192], [3.445, 2.493, 20.578], [7.546, 6.873, 14.706], [2.368, 2.879, 16.754], [4.688, 2.103, 15.878], [4.228, 4.086, 16.776], [4.999, 0.275, 11.114], [2.326, 5.852, 9.584], [7.561, 5.446, 15.606], [2.625, 1.388, 14.995], [0.757, 4.323, 15.852], [9.236, 0.689, 12.71], [6.178, 0.597, 16.207], [0.294, 1.97, 15.517], [3.462, 9.373, 20.144], [1.804, 9.653, 18.163], [3.888, 7.902, 15.727], [1.351, 7.761, 19.052], [4.029, 0.376, 13.564], [3.066, 0.885, 18.709], [8.761, 2.54, 20.519], [6.203, 4.347, 15.759], [3.44, 6.121, 20.101], [0.507, 5.941, 14.392], [8.469, 0.037, 15.084], [3.497, 8.068, 17.418], [4.47, 8.936, 10.268]]}, "run_times": ["melt and quench of 2 cells with the learned potential PET-MAD, 64 runs (171 atoms): 2,659 to 7,281 s each on 4 vCPUs (AMD EPYC, Intel Xeon).", "r²SCAN relaxation, 127 runs (171 atoms): 703 to 15,956 s each on 16 vCPUs (AMD EPYC, Intel Xeon).", "HSE06 single point, 4 runs (171 atoms): 905 to 3,491 s each on 16 vCPUs (AMD EPYC, Intel Xeon).", "r²SCAN relaxation, with no result as it passed its time limit: 21,604 s on 16 vCPUs (AMD EPYC)."]}